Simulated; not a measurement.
{"material": "W on InAlAs₂(110)", "family": "semiconductors under one contact", "design": {"semiconductor": "InAlAs2", "face": "(110)", "contact": "W"}, "name": "W on InAlAs₂(110)", "semiconductor": "InAlAs2", "semiconductor_face": "(110)", "contact": "W", "contact_structure": "bcc", "contact_space_group": "Im-3m", "spin": "none, so any magnetic order is left out", "terminating_element": null, "segregated_element": null, "method": "Periodic cells of alternating semiconductor and contact, each with two interfaces and its own orientation of the contact, which takes the strain. The learned potential PET-MAD chose each cell's endings and arrangement. Our DFT code then relaxed all but the semiconductor's middle in r²SCAN (PAW, 480 eV). A barrier joins r²SCAN's Fermi level to the bulk's HSE06 band edges through the electrostatic potential in that middle, with spin–orbit coupling in the valence edge. It and the interface energy are means of the cell's two interfaces. The interface energy is against the bulk semiconductor and the strained contact, whose strain energy is the learned potential's, at the chemical potentials given, which are in the middle of any range that is left free, and against the pure element for any added atoms. That with no reservoir has each cell at the potentials that favour it least, of those that the two crystals allow with the difference between the two mixed elements held as given. A relaxation has settled once its forces are under 0.12 eV/Å and the next step promises under 0.03 eV, or once they are under 0.35 eV/Å and two steps have gained under 0.03 eV.", "check_against_measurements": {"summary": "The calculated electron barriers were compared with 84 published values, for cleanly laid metals and a few silicides on 16 semiconductors, and their difference between two semiconductors under one contact was 0.42 eV off (root mean square), or 0.38 eV without two partly finished cases. Diamond, SiC, GaN and ZnO were then set aside, as their barriers had been 0.6 to 1.2 eV off in separate checks of changing the contact, and on the other eleven it was 0.30 eV off, against 0.58 eV for predicting none, with barriers that were 0.16 eV too low on average, and nearly 0.4 eV on ZnS, ZnTe and CdTe. The difference between two contacts on one III–V crystal was worse than predicting none, and so was that between two nitrides or other such compounds on Si or Ge. On Ge, counting a later comparison, six of the seven contacts that were calculated under 0.35 eV measure 0.49 to 0.60. The ordered alloys, InAs, GaSb, AlSb, AlP, BP, BAs, BeTe, CdSe, the polar faces of CdS, compound contacts on any of these but Si and Ge, hole barriers, interface energies and the effect of changing the face are unchecked.", "properties": {"electron barrier": {"bar": "missed, with an error in a change of 0.42 eV, against a bar of 0.40 and 1.50 for predicting no change, once two partly finished cases are counted", "least_change_taken_as_resolved": "0.45 eV"}}, "failed": {"a barrier's change between two contacts on one III–V crystal": "an error in a change of 0.22 eV, against a bar of 0.40 and 0.17 for predicting no change", "a barrier's change between two nitrides or other such compounds on Si or Ge": "an error in a change of 0.36 eV, against a bar of 0.40 and 0.26 for predicting no change"}}, "notes": ["arsenic's chemical potential is against its layers as r²SCAN relaxed them, which lie much further apart than in grey arsenic", "every interface is clean and at 0 K; the search lets the outer 3 to 4 Å of each crystal mix, which for a reactive metal can take up most or all of the contact, as that may be only 11 Å thick", "the search is short and can miss the lowest arrangement, and the barriers have no image lowering or band bending", "the k-mesh is shifted to leave out the zone's centre, so states at a band's very edge aren't sampled; a negative barrier means that the Fermi level lies in the band, and its size is rough", "VASP supplied the band edges' small steps from the k-mesh to the true extrema, and the spin–orbit shift", "the two mixed elements' chemical potentials differ as the energies of formation of InAs and AlAs do, or as nearly as the contact allows", "InAlAs₂ is an ordered crystal, which stands for the alloy with equal parts"], "electron_barrier_eV": 0.4, "hole_barrier_eV": 0.96, "hse06_band_gap_eV": 1.36, "interface_energy_J_per_m2": 2.01, "interface_energy_with_no_reservoir_J_per_m2": 2.07, "values_are": "means over the cells", "cells_without_a_result": 0, "barrier_standard_error_eV": 0.11, "barrier_standard_error_is": "from these cells' scatter", "chemical_potentials_against_the_elements_eV": {"In": -0.37, "Al": -0.85, "As": -0.37, "W": 0.0}, "cells": [{"contact_face": "(110)", "contact_strains_percent": [6.6, -0.3], "area_angstrom2": 98.1, "formula": "Al28As59In28W91", "electron_barrier_eV": 0.22, "hole_barrier_eV": 1.14, "interface_energy_J_per_m2": 1.9, "k_mesh": [4, 2, 1], "largest_force_eV_per_angstrom": 0.084, "relaxation_settled": true, "thickest_mixed_layer_angstrom": 0.0, "contact_atoms": 91, "contact_atoms_over_3.6_angstrom_from_the_semiconductors": 65, "structure_from_the_learned_potential": {"lattice_angstrom": [[4.156, 5.901, 0.0], [-12.467, 5.901, 0.0], [-2.742, 0.091, 44.73]], "species": ["W", "W", "W", "W", "W", "W", "W", "W", "W", "W", "W", "W", "W", "W", "W", "W", "W", "W", "W", "W", "W", "W", "W", "W", "W", "W", "As", "As", "As", "As", "As", "In", "In", "In", "In", "Al", "Al", "As", "Al", "Al", "As", "As", "As", "As", "As", "As", "As", "In", "In", "In", "In", "Al", "Al", "Al", "Al", "As", "As", "As", "As", "As", "As", "As", "As", "In", "In", "In", "In", "Al", "As", "Al", "As", "Al", "As", "Al", "As", "As", "As", "As", "As", "In", "In", "In", "In", "Al", "As", "Al", "As", "Al", "As", "Al", "As", "As", "As", "As", "As", "In", "In", "In", "In", "Al", "As", "Al", "As", "Al", "As", "Al", "As", "As", "As", "As", "As", "In", "In", "In", "In", "Al", "Al", "Al", "Al", "As", "As", "As", "As", "As", "In", "As", "As", "In", "As", "In", "In", "Al", "Al", "Al", "Al", "As", "As", "As", "As", "As", "As", "W", "W", "W", "W", "W", "W", "W", "W", "W", "W", "W", "W", "W", "W", "W", "W", "W", "W", "W", "W", "W", "W", "W", "W", "W", "W", "W", "W", "W", "W", "W", "W", "W", "W", "W", "W", "W", "W", "W", "W", "W", "W", "W", "W", "W", "W", "W", "W", "W", "W", "W", "W", "W", "W", "W", "W", "W", "W", "W", "W", "W", "W", "W", "W", "W"], "cartesian_positions_angstrom": [[3.68, 6.116, -18.059], [-2.702, 2.516, -18.042], [-6.473, 9.77, -18.053], [-1.381, 7.967, -18.036], [-7.77, 4.366, -18.045], [-4.264, 7.494, -18.036], [-10.056, 6.613, -18.042], [-9.399, 9.33, -18.035], [-7.136, 7.061, -18.033], [-2.035, 5.23, -18.001], [0.207, 2.976, -17.999], [0.834, 5.678, -17.993], [-4.908, 4.793, -17.99], [-8.303, 8.162, -15.949], [-11.212, 7.695, -15.931], [-1.53, 1.364, -15.924], [-2.59, 9.106, -15.921], [-7.608, 10.885, -15.914], [-5.361, 8.668, -15.902], [-3.11, 6.455, -15.878], [-0.983, 4.03, -15.851], [-8.866, 5.511, -15.863], [-0.226, 6.809, -15.828], [-3.845, 3.627, -15.797], [-5.976, 5.965, -15.729], [1.944, 4.549, -15.686], [3.553, 5.876, -13.987], [-6.012, 10.416, -13.929], [-4.17, 5.366, -13.874], [-7.339, 4.71, -13.858], [0.116, 5.122, -13.833], [-1.57, 7.954, -13.661], [-9.759, 8.612, -13.584], [-2.341, 2.74, -13.583], [-6.852, 7.838, -13.582], [-8.258, 5.664, -11.494], [4.076, 6.103, -11.501], [-10.308, 7.167, -11.476], [-4.141, 5.93, -11.408], [0.058, 5.872, -11.378], [-2.162, 1.509, -11.292], [-2.019, 7.185, -11.268], [-6.271, 7.106, -11.211], [-8.352, 10.511, -9.474], [-8.334, 4.46, -9.356], [0.082, 4.492, -9.349], [-4.157, 4.584, -9.336], [-10.323, 8.779, -9.38], [-6.313, 8.886, -9.314], [-2.046, 8.87, -9.266], [-2.08, 3.044, -9.207], [-8.306, 11.785, -7.298], [-8.316, 5.875, -7.279], [0.027, 5.88, -7.271], [-4.173, 5.929, -7.25], [-10.378, 7.229, -7.282], [-6.266, 7.255, -7.271], [-2.059, 7.22, -7.256], [-2.065, 1.333, -7.252], [-8.311, 4.554, -5.194], [-4.156, 4.554, -5.194], [-8.311, 10.455, -5.194], [0.0, 4.554, -5.194], [-6.233, 8.852, -5.194], [-6.233, 2.951, -5.194], [2.078, 2.951, -5.194], [-2.078, 2.951, -5.194], [-8.311, 5.901, -3.117], [-6.233, 7.249, -3.117], [-4.156, 5.901, -3.117], [-2.078, 7.249, -3.117], [4.156, 5.901, -3.117], [-10.389, 7.249, -3.117], [0.0, 5.901, -3.117], [-2.078, 1.348, -3.117], [-8.311, 4.554, -1.039], [-4.156, 4.554, -1.039], [-8.311, 10.455, -1.039], [0.0, 4.554, -1.039], [-6.233, 8.852, -1.039], [-6.233, 2.951, -1.039], [2.078, 2.951, -1.039], [-2.078, 2.951, -1.039], [-8.311, 5.901, 1.039], [-6.233, 7.249, 1.039], [-4.156, 5.901, 1.039], [-2.078, 7.249, 1.039], [4.156, 5.901, 1.039], [-10.389, 7.249, 1.039], [0.0, 5.901, 1.039], [-2.078, 1.348, 1.039], [-8.311, 4.554, 3.117], [-4.156, 4.554, 3.117], [-8.311, 10.455, 3.117], [0.0, 4.554, 3.117], [-6.233, 8.852, 3.117], [-6.233, 2.951, 3.117], [2.078, 2.951, 3.117], [-2.078, 2.951, 3.117], [-8.311, 5.901, 5.194], [-6.233, 7.249, 5.194], [-4.156, 5.901, 5.194], [-2.078, 7.249, 5.194], [4.156, 5.901, 5.194], [-10.389, 7.249, 5.194], [0.0, 5.901, 5.194], [-2.078, 1.348, 5.194], [-4.153, 4.534, 7.254], [-8.365, 10.445, 7.261], [-8.296, 4.562, 7.272], [0.033, 4.533, 7.281], [-6.252, 8.904, 7.238], [-2.075, 8.85, 7.25], [-2.06, 2.944, 7.285], [-10.4, 8.787, 7.32], [-4.226, 5.966, 9.242], [-8.256, 5.937, 9.316], [-8.377, 11.734, 9.354], [0.07, 5.865, 9.351], [-2.048, 7.128, 9.258], [-6.237, 7.342, 9.345], [-10.437, 7.116, 9.401], [-2.065, 1.393, 9.444], [-8.474, 10.207, 11.266], [-1.986, 8.75, 11.234], [-4.258, 4.662, 11.288], [-8.128, 4.532, 11.314], [-2.122, 3.187, 11.372], [0.078, 4.613, 11.496], [-6.151, 8.929, 11.464], [-10.548, 8.547, 11.574], [-9.022, 10.912, 13.561], [-7.577, 5.14, 13.636], [0.737, 5.689, 13.655], [-4.663, 5.121, 13.686], [-4.993, 7.626, 13.711], [-9.041, 7.724, 13.773], [-1.804, 7.879, 13.763], [0.196, 1.486, 13.81], [-2.756, 2.759, 13.923], [-6.224, 10.522, 13.94], [-3.139, 6.838, 15.607], [-0.138, 7.328, 15.631], [-6.465, 3.743, 15.654], [1.554, 2.439, 15.708], [-8.826, 6.024, 15.722], [-8.065, 8.901, 15.749], [-6.002, 6.405, 15.748], [-5.199, 9.149, 15.753], [-0.792, 4.637, 15.79], [-7.53, 11.541, 15.804], [2.072, 5.096, 15.816], [-1.379, 1.929, 15.814], [-3.614, 4.19, 15.823], [-1.274, 8.486, 17.864], [-1.888, 5.787, 17.878], [-7.016, 7.611, 17.894], [-9.876, 7.18, 17.911], [0.339, 3.54, 17.916], [-4.115, 8.024, 17.894], [-7.665, 4.86, 17.913], [-9.219, 9.892, 17.939], [-4.807, 5.332, 17.925], [0.98, 6.253, 17.948], [-6.338, 10.341, 17.955], [-2.557, 3.044, 17.966], [-0.285, 0.817, 17.982], [2.095, 5.114, 20.126], [-1.416, 1.938, 20.134], [-0.159, 7.374, 20.11], [-0.788, 4.658, 20.11], [-3.669, 4.198, 20.115], [-6.54, 3.736, 20.097], [-5.251, 9.185, 20.11], [-3.022, 6.919, 20.096], [-5.896, 6.467, 20.105], [-8.754, 6.019, 20.11], [-7.476, 11.471, 20.126], [-8.124, 8.741, 20.118], [1.47, 2.398, 20.121], [0.969, 6.241, 22.31], [-2.549, 3.065, 22.314], [-1.27, 8.508, 22.307], [-1.906, 5.786, 22.311], [-4.78, 5.33, 22.312], [-7.648, 4.878, 22.307], [-6.363, 10.329, 22.31], [-4.133, 8.052, 22.306], [-7.006, 7.602, 22.309], [-9.88, 7.152, 22.31], [-0.296, 0.799, 22.316], [-9.245, 9.874, 22.312], [0.335, 3.52, 22.313], [-0.155, 7.377, 24.51], [-3.664, 4.199, 24.514], [-6.534, 3.747, 24.516], [-3.025, 6.912, 24.516], [-5.896, 6.464, 24.515], [-8.763, 6.014, 24.508], [-7.49, 11.468, 24.499], [-5.243, 9.19, 24.504], [-8.119, 8.74, 24.503], [1.458, 2.385, 24.51], [-1.431, 1.927, 24.507], [2.094, 5.104, 24.492], [-0.797, 4.645, 24.51]]}, "structure_relaxed_in_r2scan": {"lattice_angstrom": [[4.156, 5.901, 0.0], [-12.467, 5.901, 0.0], [-2.73, 0.097, 44.732]], "species": ["W", "W", "W", "W", "W", "W", "W", "W", "W", "W", "W", "W", "W", "W", "W", "W", "W", "W", "W", "W", "W", "W", "W", "W", "W", "W", "As", "As", "As", "As", "As", "In", "In", "In", "In", "Al", "Al", "As", "Al", "Al", "As", "As", "As", "As", "As", "As", "As", "In", "In", "In", "In", "Al", "Al", "Al", "Al", "As", "As", "As", "As", "As", "As", "As", "As", "In", "In", "In", "In", "Al", "As", "Al", "As", "Al", "As", "Al", "As", "As", "As", "As", "As", "In", "In", "In", "In", "Al", "As", "Al", "As", "Al", "As", "Al", "As", "As", "As", "As", "As", "In", "In", "In", "In", "Al", "As", "Al", "As", "Al", "As", "Al", "As", "As", "As", "As", "As", "In", "In", "In", "In", "Al", "Al", "Al", "Al", "As", "As", "As", "As", "As", "In", "As", "As", "In", "As", "In", "In", "Al", "Al", "Al", "Al", "As", "As", "As", "As", "As", "As", "W", "W", "W", "W", "W", "W", "W", "W", "W", "W", "W", "W", "W", "W", "W", "W", "W", "W", "W", "W", "W", "W", "W", "W", "W", "W", "W", "W", "W", "W", "W", "W", "W", "W", "W", "W", "W", "W", "W", "W", "W", "W", "W", "W", "W", "W", "W", "W", "W", "W", "W", "W", "W", "W", "W", "W", "W", "W", "W", "W", "W", "W", "W", "W", "W"], "cartesian_positions_angstrom": [[3.675, 6.131, -18.058], [-2.717, 2.518, -18.033], [-6.486, 9.782, -18.057], [-1.395, 7.979, -18.027], [-7.786, 4.373, -18.051], [-4.279, 7.513, -18.038], [-10.062, 6.618, -18.044], [-9.407, 9.342, -18.037], [-7.143, 7.069, -18.041], [-2.05, 5.241, -18.012], [0.194, 2.982, -18.015], [0.821, 5.689, -17.991], [-4.912, 4.805, -17.995], [-8.302, 8.184, -15.957], [-11.19, 7.73, -15.932], [-1.52, 1.376, -15.927], [-2.595, 9.133, -15.918], [-7.613, 10.915, -15.933], [-5.376, 8.686, -15.902], [-3.116, 6.451, -15.884], [-0.985, 4.035, -15.879], [-8.875, 5.523, -15.877], [-0.27, 6.801, -15.817], [-3.84, 3.656, -15.802], [-6.004, 5.985, -15.767], [1.914, 4.534, -15.708], [3.571, 5.914, -13.985], [-6.066, 10.428, -13.924], [-4.181, 5.355, -13.874], [-7.394, 4.701, -13.844], [0.106, 5.119, -13.838], [-1.643, 7.929, -13.676], [-9.741, 8.55, -13.599], [-2.309, 2.749, -13.608], [-6.82, 7.81, -13.6], [-8.243, 5.689, -11.452], [4.078, 6.12, -11.52], [-10.294, 7.169, -11.452], [-4.138, 5.938, -11.429], [0.064, 5.873, -11.412], [-2.163, 1.523, -11.315], [-2.017, 7.176, -11.27], [-6.26, 7.116, -11.206], [-8.344, 10.532, -9.462], [-8.321, 4.461, -9.322], [0.078, 4.506, -9.349], [-4.156, 4.59, -9.335], [-10.319, 8.801, -9.382], [-6.311, 8.898, -9.314], [-2.034, 8.862, -9.277], [-2.08, 3.043, -9.227], [-8.305, 11.797, -7.302], [-8.314, 5.885, -7.279], [0.03, 5.884, -7.281], [-4.172, 5.93, -7.262], [-10.376, 7.241, -7.277], [-6.261, 7.262, -7.265], [-2.056, 7.223, -7.25], [-2.063, 1.344, -7.25], [-8.311, 4.554, -5.194], [-4.156, 4.554, -5.194], [-8.311, 10.455, -5.194], [0.0, 4.554, -5.194], [-6.233, 8.852, -5.194], [-6.233, 2.951, -5.194], [2.078, 2.951, -5.194], [-2.078, 2.951, -5.194], [-8.311, 5.901, -3.117], [-6.233, 7.249, -3.117], [-4.156, 5.901, -3.117], [-2.078, 7.249, -3.117], [4.156, 5.901, -3.117], [-10.389, 7.249, -3.117], [0.0, 5.901, -3.117], [-2.078, 1.348, -3.117], [-8.311, 4.554, -1.039], [-4.156, 4.554, -1.039], [-8.311, 10.455, -1.039], [0.0, 4.554, -1.039], [-6.233, 8.852, -1.039], [-6.233, 2.951, -1.039], [2.078, 2.951, -1.039], [-2.078, 2.951, -1.039], [-8.311, 5.901, 1.039], [-6.233, 7.249, 1.039], [-4.156, 5.901, 1.039], [-2.078, 7.249, 1.039], [4.156, 5.901, 1.039], [-10.389, 7.249, 1.039], [0.0, 5.901, 1.039], [-2.078, 1.348, 1.039], [-8.311, 4.554, 3.117], [-4.156, 4.554, 3.117], [-8.311, 10.455, 3.117], [0.0, 4.554, 3.117], [-6.233, 8.852, 3.117], [-6.233, 2.951, 3.117], [2.078, 2.951, 3.117], [-2.078, 2.951, 3.117], [-8.311, 5.901, 5.194], [-6.233, 7.249, 5.194], [-4.156, 5.901, 5.194], [-2.078, 7.249, 5.194], [4.156, 5.901, 5.194], [-10.389, 7.249, 5.194], [0.0, 5.901, 5.194], [-2.078, 1.348, 5.194], [-4.146, 4.532, 7.244], [-8.35, 10.439, 7.246], [-8.285, 4.546, 7.257], [0.042, 4.53, 7.269], [-6.241, 8.89, 7.256], [-2.062, 8.837, 7.269], [-2.056, 2.944, 7.292], [-10.387, 8.788, 7.316], [-4.215, 5.942, 9.258], [-8.232, 5.893, 9.324], [-8.382, 11.739, 9.338], [0.09, 5.863, 9.346], [-2.036, 7.113, 9.263], [-6.23, 7.319, 9.34], [-10.412, 7.076, 9.336], [-2.06, 1.406, 9.434], [-8.426, 10.253, 11.258], [-1.981, 8.714, 11.269], [-4.26, 4.652, 11.307], [-8.127, 4.504, 11.322], [-2.102, 3.197, 11.383], [0.131, 4.558, 11.445], [-6.151, 8.902, 11.461], [-10.44, 8.57, 11.455], [-9.003, 10.773, 13.615], [-7.608, 5.02, 13.691], [0.692, 5.513, 13.686], [-4.612, 5.15, 13.71], [-5.04, 7.641, 13.723], [-9.157, 7.755, 13.769], [-1.845, 7.934, 13.815], [0.115, 1.472, 13.852], [-2.719, 2.824, 13.935], [-6.256, 10.51, 13.923], [-3.148, 6.838, 15.69], [-0.154, 7.328, 15.644], [-6.49, 3.736, 15.709], [1.51, 2.448, 15.733], [-8.806, 6.093, 15.731], [-8.057, 8.897, 15.745], [-6.004, 6.407, 15.761], [-5.216, 9.177, 15.756], [-0.793, 4.661, 15.806], [-7.52, 11.554, 15.821], [2.076, 5.126, 15.837], [-1.396, 1.937, 15.858], [-3.602, 4.193, 15.849], [-1.266, 8.498, 17.89], [-1.9, 5.798, 17.904], [-7.013, 7.627, 17.902], [-9.875, 7.193, 17.923], [0.33, 3.548, 17.944], [-4.122, 8.047, 17.912], [-7.672, 4.875, 17.929], [-9.218, 9.906, 17.938], [-4.811, 5.332, 17.944], [0.965, 6.255, 17.956], [-6.336, 10.364, 17.972], [-2.563, 3.06, 17.991], [-0.293, 0.829, 17.998], [2.092, 5.126, 20.135], [-1.422, 1.945, 20.153], [-0.16, 7.388, 20.126], [-0.793, 4.666, 20.127], [-3.67, 4.213, 20.131], [-6.541, 3.753, 20.108], [-5.255, 9.2, 20.118], [-3.024, 6.932, 20.112], [-5.896, 6.48, 20.115], [-8.755, 6.038, 20.122], [-7.48, 11.483, 20.135], [-8.123, 8.754, 20.126], [1.472, 2.414, 20.128], [0.97, 6.253, 22.311], [-2.555, 3.077, 22.329], [-1.269, 8.523, 22.322], [-1.904, 5.801, 22.319], [-4.784, 5.345, 22.318], [-7.65, 4.894, 22.31], [-6.362, 10.345, 22.311], [-4.132, 8.065, 22.32], [-7.004, 7.624, 22.317], [-9.883, 7.166, 22.318], [-0.297, 0.815, 22.326], [-9.248, 9.887, 22.315], [0.334, 3.532, 22.32], [-0.153, 7.394, 24.514], [-3.665, 4.215, 24.518], [-6.539, 3.758, 24.519], [-3.027, 6.929, 24.518], [-5.893, 6.484, 24.518], [-8.761, 6.029, 24.508], [-7.488, 11.483, 24.5], [-5.244, 9.208, 24.511], [-8.12, 8.755, 24.501], [1.458, 2.403, 24.514], [-1.432, 1.939, 24.507], [2.093, 5.118, 24.491], [-0.799, 4.663, 24.512]]}}, {"contact_face": "(211)", "contact_strains_percent": [2.6, -2.9], "area_angstrom2": 98.1, "formula": "Al23As51In28W81", "electron_barrier_eV": 0.71, "hole_barrier_eV": 0.65, "interface_energy_J_per_m2": 2.21, "rough_electron_barriers_at_the_semiconductors_upper_and_lower_faces_from_the_field_in_its_middle_eV": [0.58, 0.84], "k_mesh": [4, 2, 1], "largest_force_eV_per_angstrom": 0.055, "relaxation_settled": true, "thickest_mixed_layer_angstrom": 0.1, "contact_atoms": 81, "contact_atoms_over_3.6_angstrom_from_the_semiconductors": 49, "structure_from_the_learned_potential": {"lattice_angstrom": [[4.156, 5.901, 0.0], [-12.467, 5.901, 0.0], [5.93, -2.377, 39.323]], "species": ["W", "W", "W", "W", "W", "W", "W", "W", "W", "W", "W", "W", "W", "W", "W", "W", "W", "W", "W", "W", "W", "W", "W", "W", "As", "As", "As", "W", "As", "In", "Al", "As", "As", "Al", "In", "Al", "As", "In", "As", "As", "In", "As", "As", "In", "In", "Al", "Al", "Al", "As", "Al", "As", "As", "As", "As", "As", "As", "As", "In", "In", "In", "In", "Al", "As", "Al", "As", "Al", "As", "Al", "As", "As", "As", "As", "As", "In", "In", "In", "In", "Al", "As", "Al", "As", "Al", "As", "Al", "As", "As", "As", "As", "As", "In", "In", "In", "In", "Al", "As", "Al", "As", "Al", "As", "Al", "As", "As", "As", "As", "As", "In", "In", "In", "In", "Al", "Al", "Al", "Al", "As", "As", "As", "As", "In", "As", "As", "In", "As", "As", "In", "In", "In", "In", "W", "W", "W", "W", "W", "W", "W", "W", "W", "W", "W", "W", "W", "W", "W", "W", "W", "W", "W", "W", "W", "W", "W", "W", "W", "W", "W", "W", "W", "W", "W", "W", "W", "W", "W", "W", "W", "W", "W", "W", "W", "W", "W", "W", "W", "W", "W", "W", "W", "W", "W", "W", "W", "W", "W", "W"], "cartesian_positions_angstrom": [[-3.295, 7.381, -16.639], [-8.477, 5.914, -16.621], [-2.24, 2.962, -16.617], [2.964, 4.438, -16.61], [0.369, 3.719, -16.616], [-6.912, 11.079, -16.613], [-0.682, 8.115, -16.61], [-5.889, 6.641, -16.593], [-3.678, 4.906, -15.388], [0.03, 1.25, -15.361], [-4.693, 9.347, -15.344], [-7.259, 8.605, -15.339], [-9.854, 7.865, -15.33], [-1.026, 5.665, -15.292], [-6.242, 4.189, -15.26], [1.56, 6.448, -15.218], [1.182, 3.917, -14.096], [-2.384, 7.595, -14.09], [-4.001, 2.481, -14.075], [-10.189, 5.373, -14.041], [-1.403, 3.335, -14.045], [-8.628, 10.669, -14.025], [-5.007, 6.837, -14.013], [-7.623, 6.162, -13.995], [-2.985, 5.242, -12.964], [-8.96, 8.275, -12.94], [-3.821, 9.323, -12.93], [-6.446, 8.859, -12.818], [1.96, 5.779, -12.601], [0.29, 1.584, -12.586], [-0.427, 5.072, -11.939], [-1.073, 7.522, -11.803], [-6.21, 6.483, -11.749], [-8.606, 5.376, -11.471], [-2.593, 2.362, -11.536], [-7.466, 10.861, -11.469], [-10.223, 7.193, -10.862], [-6.269, 8.619, -9.704], [-4.099, 4.826, -9.463], [-0.064, 4.627, -9.401], [-1.827, 8.915, -9.418], [-8.302, 4.297, -9.296], [-8.256, 10.419, -9.204], [2.01, 3.154, -9.034], [-2.171, 3.157, -8.962], [-8.26, 5.821, -7.317], [-4.179, 5.901, -7.296], [-0.045, 5.932, -7.282], [-6.261, 7.255, -7.383], [-8.262, 11.832, -7.218], [-2.082, 7.283, -7.328], [-2.068, 1.289, -7.208], [-10.336, 7.205, -7.205], [-8.311, 4.554, -5.194], [-4.156, 4.554, -5.194], [-8.311, 10.455, -5.194], [0.0, 4.554, -5.194], [-6.233, 8.852, -5.194], [-6.233, 2.951, -5.194], [2.078, 2.951, -5.194], [-2.078, 2.951, -5.194], [-8.311, 5.901, -3.117], [-6.233, 7.249, -3.117], [-4.156, 5.901, -3.117], [-2.078, 7.249, -3.117], [4.156, 5.901, -3.117], [-10.389, 7.249, -3.117], [0.0, 5.901, -3.117], [-2.078, 1.348, -3.117], [-8.311, 4.554, -1.039], [-4.156, 4.554, -1.039], [-8.311, 10.455, -1.039], [0.0, 4.554, -1.039], [-6.233, 8.852, -1.039], [-6.233, 2.951, -1.039], [2.078, 2.951, -1.039], [-2.078, 2.951, -1.039], [-8.311, 5.901, 1.039], [-6.233, 7.249, 1.039], [-4.156, 5.901, 1.039], [-2.078, 7.249, 1.039], [4.156, 5.901, 1.039], [-10.389, 7.249, 1.039], [0.0, 5.901, 1.039], [-2.078, 1.348, 1.039], [-8.311, 4.554, 3.117], [-4.156, 4.554, 3.117], [-8.311, 10.455, 3.117], [0.0, 4.554, 3.117], [-6.233, 8.852, 3.117], [-6.233, 2.951, 3.117], [2.078, 2.951, 3.117], [-2.078, 2.951, 3.117], [-8.311, 5.901, 5.194], [-6.233, 7.249, 5.194], [-4.156, 5.901, 5.194], [-2.078, 7.249, 5.194], [4.156, 5.901, 5.194], [-10.389, 7.249, 5.194], [0.0, 5.901, 5.194], [-2.078, 1.348, 5.194], [-8.34, 4.431, 7.159], [-8.32, 10.413, 7.211], [-4.087, 4.632, 7.297], [-0.028, 4.536, 7.298], [-2.004, 8.932, 7.231], [-2.086, 2.94, 7.269], [-10.398, 8.823, 7.344], [-6.287, 8.775, 7.342], [-8.355, 5.693, 9.214], [-8.237, 11.778, 9.225], [-0.118, 6.042, 9.248], [-4.038, 6.082, 9.312], [-2.093, 1.264, 9.272], [-10.302, 7.176, 9.427], [-6.299, 7.09, 9.444], [-2.051, 7.568, 9.44], [-7.512, 10.131, 11.272], [-4.354, 10.075, 11.355], [-3.63, 5.002, 11.501], [-2.724, 2.509, 11.533], [-0.456, 5.303, 11.654], [0.084, 2.812, 11.736], [-1.846, 8.49, 12.076], [-9.613, 6.625, 12.128], [-6.503, 7.161, 12.134], [2.246, 4.939, 12.233], [-2.196, 5.929, 13.599], [-5.833, 9.74, 13.632], [-7.416, 4.596, 13.649], [0.424, 6.756, 13.687], [-4.83, 5.23, 13.688], [-8.422, 8.949, 13.734], [-1.134, 1.623, 13.773], [1.43, 2.408, 13.831], [-3.585, 7.961, 14.819], [-11.365, 5.768, 14.864], [-5.147, 2.803, 14.892], [-2.542, 3.553, 14.916], [-6.152, 7.246, 14.925], [0.04, 4.321, 14.964], [-8.762, 6.508, 14.959], [2.667, 5.032, 15.014], [-4.973, 9.942, 16.204], [-1.353, 6.256, 16.208], [-3.94, 5.516, 16.211], [-7.558, 9.208, 16.235], [-6.536, 4.766, 16.232], [1.25, 6.995, 16.252], [-0.304, 1.827, 16.276], [-10.167, 8.47, 16.303], [-10.512, 5.995, 17.514], [3.522, 5.268, 17.532], [-7.909, 6.735, 17.514], [-4.291, 3.051, 17.496], [0.898, 4.531, 17.527], [-2.729, 8.213, 17.477], [-1.7, 3.792, 17.511], [-5.312, 7.482, 17.487], [-6.701, 9.442, 18.822], [-9.302, 8.702, 18.834], [-8.267, 4.272, 18.812], [-0.488, 6.494, 18.814], [0.555, 2.06, 18.839], [-3.079, 5.76, 18.805], [-2.044, 1.328, 18.829], [-5.674, 5.014, 18.808], [-7.043, 6.986, 20.115], [-9.64, 6.238, 20.122], [-4.447, 7.726, 20.111], [-0.825, 4.031, 20.117], [-8.086, 11.405, 20.128], [-3.419, 3.296, 20.114], [1.774, 4.768, 20.124], [-1.858, 8.461, 20.105], [-7.398, 4.521, 21.428], [-5.832, 9.687, 21.433], [-4.8, 5.265, 21.395], [-1.17, 1.57, 21.438], [-8.431, 8.944, 21.427], [0.38, 6.731, 21.402], [1.416, 2.294, 21.406], [-2.208, 5.998, 21.409]]}, "structure_relaxed_in_r2scan": {"lattice_angstrom": [[4.156, 5.901, 0.0], [-12.467, 5.901, 0.0], [5.911, -2.413, 39.281]], "species": ["W", "W", "W", "W", "W", "W", "W", "W", "W", "W", "W", "W", "W", "W", "W", "W", "W", "W", "W", "W", "W", "W", "W", "W", "As", "As", "As", "W", "As", "In", "Al", "As", "As", "Al", "In", "Al", "As", "In", "As", "As", "In", "As", "As", "In", "In", "Al", "Al", "Al", "As", "Al", "As", "As", "As", "As", "As", "As", "As", "In", "In", "In", "In", "Al", "As", "Al", "As", "Al", "As", "Al", "As", "As", "As", "As", "As", "In", "In", "In", "In", "Al", "As", "Al", "As", "Al", "As", "Al", "As", "As", "As", "As", "As", "In", "In", "In", "In", "Al", "As", "Al", "As", "Al", "As", "Al", "As", "As", "As", "As", "As", "In", "In", "In", "In", "Al", "Al", "Al", "Al", "As", "As", "As", "As", "In", "As", "As", "In", "As", "As", "In", "In", "In", "In", "W", "W", "W", "W", "W", "W", "W", "W", "W", "W", "W", "W", "W", "W", "W", "W", "W", "W", "W", "W", "W", "W", "W", "W", "W", "W", "W", "W", "W", "W", "W", "W", "W", "W", "W", "W", "W", "W", "W", "W", "W", "W", "W", "W", "W", "W", "W", "W", "W", "W", "W", "W", "W", "W", "W", "W"], "cartesian_positions_angstrom": [[-3.252, 7.397, -16.622], [-8.434, 5.937, -16.605], [-2.198, 2.972, -16.614], [3.002, 4.452, -16.612], [0.4, 3.74, -16.61], [-6.872, 11.099, -16.606], [-0.653, 8.146, -16.611], [-5.844, 6.666, -16.593], [-3.627, 4.911, -15.355], [0.059, 1.246, -15.344], [-4.655, 9.372, -15.296], [-7.231, 8.615, -15.296], [-9.835, 7.874, -15.33], [-0.993, 5.675, -15.268], [-6.19, 4.205, -15.253], [1.576, 6.449, -15.224], [1.225, 3.918, -14.096], [-2.36, 7.62, -14.092], [-3.954, 2.476, -14.069], [-10.129, 5.383, -14.001], [-1.354, 3.317, -14.036], [-8.6, 10.644, -14.067], [-4.956, 6.851, -14.016], [-7.579, 6.156, -14.021], [-2.942, 5.249, -12.914], [-8.976, 8.21, -12.917], [-3.86, 9.196, -12.807], [-6.445, 8.814, -12.769], [2.026, 5.73, -12.566], [0.32, 1.57, -12.593], [-0.394, 5.102, -11.958], [-1.012, 7.571, -11.809], [-6.178, 6.409, -11.761], [-8.579, 5.357, -11.481], [-2.508, 2.316, -11.538], [-7.499, 10.794, -11.46], [-10.322, 7.019, -10.802], [-6.263, 8.672, -9.688], [-4.111, 4.833, -9.458], [-0.058, 4.646, -9.422], [-1.824, 8.922, -9.422], [-8.285, 4.331, -9.277], [-8.321, 10.39, -9.207], [1.967, 3.1, -9.065], [-2.169, 3.179, -8.964], [-8.261, 5.843, -7.303], [-4.186, 5.904, -7.294], [-0.047, 5.932, -7.283], [-6.256, 7.278, -7.376], [-8.289, 11.818, -7.231], [-2.087, 7.287, -7.331], [-2.08, 1.298, -7.206], [-10.359, 7.198, -7.196], [-8.311, 4.554, -5.194], [-4.156, 4.554, -5.194], [-8.311, 10.455, -5.194], [0.0, 4.554, -5.194], [-6.233, 8.852, -5.194], [-6.233, 2.951, -5.194], [2.078, 2.951, -5.194], [-2.078, 2.951, -5.194], [-8.311, 5.901, -3.117], [-6.233, 7.249, -3.117], [-4.156, 5.901, -3.117], [-2.078, 7.249, -3.117], [4.156, 5.901, -3.117], [-10.389, 7.249, -3.117], [0.0, 5.901, -3.117], [-2.078, 1.348, -3.117], [-8.311, 4.554, -1.039], [-4.156, 4.554, -1.039], [-8.311, 10.455, -1.039], [0.0, 4.554, -1.039], [-6.233, 8.852, -1.039], [-6.233, 2.951, -1.039], [2.078, 2.951, -1.039], [-2.078, 2.951, -1.039], [-8.311, 5.901, 1.039], [-6.233, 7.249, 1.039], [-4.156, 5.901, 1.039], [-2.078, 7.249, 1.039], [4.156, 5.901, 1.039], [-10.389, 7.249, 1.039], [0.0, 5.901, 1.039], [-2.078, 1.348, 1.039], [-8.311, 4.554, 3.117], [-4.156, 4.554, 3.117], [-8.311, 10.455, 3.117], [0.0, 4.554, 3.117], [-6.233, 8.852, 3.117], [-6.233, 2.951, 3.117], [2.078, 2.951, 3.117], [-2.078, 2.951, 3.117], [-8.311, 5.901, 5.194], [-6.233, 7.249, 5.194], [-4.156, 5.901, 5.194], [-2.078, 7.249, 5.194], [4.156, 5.901, 5.194], [-10.389, 7.249, 5.194], [0.0, 5.901, 5.194], [-2.078, 1.348, 5.194], [-8.338, 4.426, 7.151], [-8.32, 10.392, 7.19], [-4.088, 4.638, 7.297], [-0.034, 4.537, 7.295], [-2.001, 8.932, 7.23], [-2.09, 2.944, 7.258], [-10.406, 8.822, 7.347], [-6.282, 8.765, 7.342], [-8.346, 5.688, 9.208], [-8.234, 11.747, 9.212], [-0.143, 6.046, 9.255], [-4.031, 6.08, 9.332], [-2.094, 1.224, 9.228], [-10.307, 7.154, 9.426], [-6.3, 7.085, 9.454], [-2.06, 7.6, 9.463], [-7.552, 10.12, 11.256], [-4.356, 10.09, 11.356], [-3.603, 4.946, 11.48], [-2.68, 2.458, 11.482], [-0.469, 5.303, 11.654], [0.073, 2.811, 11.688], [-1.697, 8.601, 12.045], [-9.655, 6.656, 12.097], [-6.518, 7.17, 12.119], [2.219, 4.907, 12.236], [-2.202, 5.966, 13.629], [-5.855, 9.759, 13.613], [-7.412, 4.591, 13.64], [0.427, 6.79, 13.678], [-4.812, 5.271, 13.678], [-8.449, 8.971, 13.733], [-1.151, 1.636, 13.76], [1.414, 2.41, 13.841], [-3.59, 7.988, 14.807], [-11.383, 5.765, 14.858], [-5.158, 2.835, 14.882], [-2.556, 3.566, 14.91], [-6.162, 7.253, 14.906], [0.026, 4.333, 14.937], [-8.784, 6.522, 14.915], [2.642, 5.062, 14.982], [-4.978, 9.944, 16.188], [-1.366, 6.265, 16.203], [-3.958, 5.523, 16.206], [-7.577, 9.216, 16.22], [-6.55, 4.785, 16.218], [1.233, 7.008, 16.242], [-0.317, 1.836, 16.265], [-10.179, 8.474, 16.285], [-10.517, 5.992, 17.482], [3.507, 5.268, 17.504], [-7.917, 6.745, 17.491], [-4.294, 3.055, 17.485], [0.9, 4.536, 17.504], [-2.734, 8.21, 17.459], [-1.7, 3.797, 17.488], [-5.317, 7.485, 17.471], [-6.708, 9.442, 18.805], [-9.305, 8.7, 18.819], [-8.271, 4.269, 18.795], [-0.487, 6.486, 18.808], [0.552, 2.057, 18.829], [-3.08, 5.753, 18.794], [-2.047, 1.316, 18.825], [-5.681, 5.014, 18.791], [-7.036, 6.98, 20.082], [-9.63, 6.236, 20.083], [-4.44, 7.724, 20.078], [-0.81, 4.026, 20.09], [-8.072, 11.401, 20.096], [-3.404, 3.29, 20.089], [1.789, 4.766, 20.097], [-1.847, 8.455, 20.08], [-7.391, 4.51, 21.396], [-5.826, 9.681, 21.42], [-4.792, 5.25, 21.37], [-1.162, 1.561, 21.426], [-8.423, 8.936, 21.41], [0.385, 6.72, 21.399], [1.432, 2.284, 21.39], [-2.2, 5.985, 21.393]]}}, {"contact_face": "(110)", "contact_strains_percent": [4.3, -5.4], "area_angstrom2": 98.1, "formula": "Al24As55In28W84", "electron_barrier_eV": 0.24, "hole_barrier_eV": 1.12, "interface_energy_J_per_m2": 1.97, "k_mesh": [4, 4, 1], "largest_force_eV_per_angstrom": 0.101, "relaxation_settled": true, "thickest_mixed_layer_angstrom": 0.0, "contact_atoms": 84, "contact_atoms_over_3.6_angstrom_from_the_semiconductors": 56, "structure_from_the_learned_potential": {"lattice_angstrom": [[8.311, 5.901, 0.0], [-8.311, 5.901, 0.0], [6.157, 1.247, 41.101]], "species": ["W", "W", "W", "W", "W", "W", "W", "W", "W", "W", "W", "W", "W", "W", "W", "W", "W", "W", "W", "W", "W", "W", "W", "W", "W", "W", "W", "W", "As", "As", "As", "As", "As", "As", "In", "In", "In", "In", "Al", "Al", "Al", "Al", "As", "As", "As", "As", "As", "As", "As", "As", "In", "In", "In", "In", "Al", "Al", "Al", "Al", "As", "As", "As", "As", "As", "As", "As", "As", "In", "In", "In", "In", "Al", "As", "Al", "As", "Al", "As", "Al", "As", "As", "As", "As", "As", "In", "In", "In", "In", "Al", "As", "Al", "As", "Al", "As", "Al", "As", "As", "As", "As", "As", "In", "In", "In", "In", "Al", "As", "Al", "As", "Al", "As", "Al", "As", "As", "In", "As", "As", "As", "In", "In", "In", "As", "As", "Al", "Al", "Al", "As", "As", "Al", "In", "In", "In", "In", "As", "As", "As", "As", "As", "W", "W", "W", "W", "W", "W", "W", "W", "W", "W", "W", "W", "W", "W", "W", "W", "W", "W", "W", "W", "W", "W", "W", "W", "W", "W", "W", "W", "W", "W", "W", "W", "W", "W", "W", "W", "W", "W", "W", "W", "W", "W", "W", "W", "W", "W", "W", "W", "W", "W", "W", "W", "W", "W", "W", "W"], "cartesian_positions_angstrom": [[-4.013, 8.409, -18.268], [-1.008, 7.981, -18.261], [1.299, 2.944, -18.237], [6.091, 4.605, -18.223], [-2.835, 5.868, -18.222], [-0.453, 0.806, -18.205], [-1.637, 3.356, -18.203], [3.105, 5.034, -18.202], [-5.792, 6.286, -18.205], [4.889, 7.124, -18.197], [0.764, 10.098, -18.189], [-4.611, 3.782, -18.176], [0.14, 5.444, -18.18], [1.945, 7.56, -18.175], [-2.499, 8.143, -16.121], [2.771, 2.691, -16.101], [6.367, 6.938, -16.009], [-3.142, 3.561, -15.998], [0.466, 7.751, -16.009], [-7.271, 6.541, -15.989], [-1.318, 5.69, -15.959], [-0.718, 10.27, -15.943], [3.427, 7.342, -15.936], [4.602, 4.744, -15.928], [-4.281, 6.128, -15.924], [-0.186, 3.12, -15.894], [1.649, 5.22, -15.803], [2.262, 9.942, -15.773], [-4.023, 8.313, -14.126], [6.215, 5.367, -13.995], [3.381, 5.721, -13.918], [0.686, 11.044, -13.889], [-0.032, 4.969, -13.826], [-4.219, 4.612, -13.827], [-1.131, 8.033, -13.692], [1.395, 2.362, -13.623], [-2.001, 2.652, -13.586], [1.929, 8.24, -13.549], [-4.149, 5.873, -11.593], [4.105, 5.983, -11.465], [0.045, 11.78, -11.458], [0.016, 5.78, -11.344], [-2.022, 7.137, -11.398], [-6.217, 7.231, -11.338], [6.254, 7.263, -11.326], [2.006, 7.24, -11.178], [4.185, 4.54, -9.429], [-4.147, 4.6, -9.428], [-0.038, 10.449, -9.378], [0.021, 4.468, -9.291], [-2.075, 8.818, -9.365], [-2.107, 2.968, -9.283], [2.128, 2.945, -9.278], [2.072, 8.951, -9.225], [4.16, 5.875, -7.291], [-4.142, 5.892, -7.28], [-0.018, 11.803, -7.272], [0.008, 5.905, -7.256], [-2.072, 7.245, -7.282], [2.092, 7.239, -7.261], [6.216, 7.236, -7.259], [-6.226, 7.217, -7.257], [-4.156, 4.554, -5.194], [0.0, 10.455, -5.194], [0.0, 4.554, -5.194], [4.156, 4.554, -5.194], [2.078, 8.852, -5.194], [-2.078, 8.852, -5.194], [-2.078, 2.951, -5.194], [2.078, 2.951, -5.194], [-4.156, 5.901, -3.117], [2.078, 7.249, -3.117], [8.311, 5.901, -3.117], [-2.078, 7.249, -3.117], [0.0, 5.901, -3.117], [6.233, 7.249, -3.117], [4.156, 5.901, -3.117], [-6.233, 7.249, -3.117], [-4.156, 4.554, -1.039], [0.0, 10.455, -1.039], [0.0, 4.554, -1.039], [4.156, 4.554, -1.039], [2.078, 8.852, -1.039], [-2.078, 8.852, -1.039], [-2.078, 2.951, -1.039], [2.078, 2.951, -1.039], [-4.156, 5.901, 1.039], [2.078, 7.249, 1.039], [8.311, 5.901, 1.039], [-2.078, 7.249, 1.039], [0.0, 5.901, 1.039], [6.233, 7.249, 1.039], [4.156, 5.901, 1.039], [-6.233, 7.249, 1.039], [-4.156, 4.554, 3.117], [0.0, 10.455, 3.117], [0.0, 4.554, 3.117], [4.156, 4.554, 3.117], [2.078, 8.852, 3.117], [-2.078, 8.852, 3.117], [-2.078, 2.951, 3.117], [2.078, 2.951, 3.117], [-4.156, 5.901, 5.194], [2.078, 7.249, 5.194], [8.311, 5.901, 5.194], [-2.078, 7.249, 5.194], [0.0, 5.901, 5.194], [6.233, 7.249, 5.194], [4.156, 5.901, 5.194], [-6.233, 7.249, 5.194], [0.043, 4.52, 7.254], [-2.118, 3.105, 7.098], [-0.054, 10.426, 7.297], [4.19, 4.533, 7.338], [-4.184, 4.656, 7.357], [2.08, 8.931, 7.204], [2.115, 2.938, 7.262], [-2.089, 8.795, 7.285], [6.238, 7.426, 9.126], [2.056, 7.178, 9.158], [-0.118, 11.855, 9.301], [0.009, 5.817, 9.329], [4.224, 6.039, 9.318], [-6.292, 7.164, 9.292], [-2.038, 7.162, 9.364], [-4.185, 5.872, 9.579], [-1.978, 2.697, 11.439], [2.07, 8.097, 11.528], [-1.157, 8.364, 11.54], [1.336, 2.312, 11.549], [-4.416, 4.413, 11.703], [-0.45, 11.434, 11.816], [4.425, 5.993, 11.852], [0.061, 5.196, 11.876], [-4.091, 8.244, 12.02], [6.287, 6.666, 13.664], [-0.253, 2.974, 13.792], [-4.398, 5.921, 13.822], [0.402, 7.519, 13.831], [2.201, 9.688, 13.844], [4.523, 4.496, 13.873], [-7.37, 6.287, 13.878], [-3.214, 3.375, 13.879], [-1.456, 5.472, 13.899], [-0.802, 10.009, 13.896], [1.601, 5.019, 13.896], [3.364, 7.087, 13.921], [-2.573, 7.943, 13.999], [2.693, 2.485, 14.009], [7.778, 6.486, 16.073], [0.075, 5.224, 16.088], [-1.719, 3.104, 16.08], [-4.687, 3.55, 16.092], [4.843, 6.897, 16.094], [0.676, 9.861, 16.104], [-2.29, 10.284, 16.116], [-5.87, 6.076, 16.125], [1.857, 7.335, 16.118], [-2.914, 5.648, 16.139], [3.057, 4.8, 16.143], [1.218, 2.699, 16.15], [-1.088, 7.742, 16.16], [-4.089, 8.169, 16.183], [2.73, 2.486, 18.397], [-7.36, 6.278, 18.368], [-0.819, 10.076, 18.369], [-2.597, 7.964, 18.394], [-0.235, 2.909, 18.367], [6.305, 6.699, 18.365], [4.524, 4.594, 18.377], [-1.413, 5.428, 18.378], [-3.191, 3.323, 18.362], [3.343, 7.123, 18.363], [1.553, 5.017, 18.381], [-4.386, 5.853, 18.375], [2.15, 9.652, 18.364], [0.374, 7.538, 18.374], [1.253, 2.698, 20.646], [-0.525, 0.595, 20.637], [-2.309, 10.283, 20.64], [-4.09, 8.176, 20.647], [-1.703, 3.113, 20.634], [4.824, 6.908, 20.634], [3.033, 4.802, 20.645], [-2.892, 5.648, 20.639], [-4.674, 3.536, 20.612], [1.852, 7.331, 20.636], [0.071, 5.222, 20.648], [-5.872, 6.071, 20.64], [0.658, 9.861, 20.618], [-1.116, 7.753, 20.639]]}, "structure_relaxed_in_r2scan": {"lattice_angstrom": [[8.311, 5.901, 0.0], [-8.311, 5.901, 0.0], [6.155, 1.238, 41.07]], "species": ["W", "W", "W", "W", "W", "W", "W", "W", "W", "W", "W", "W", "W", "W", "W", "W", "W", "W", "W", "W", "W", "W", "W", "W", "W", "W", "W", "W", "As", "As", "As", "As", "As", "As", "In", "In", "In", "In", "Al", "Al", "Al", "Al", "As", "As", "As", "As", "As", "As", "As", "As", "In", "In", "In", "In", "Al", "Al", "Al", "Al", "As", "As", "As", "As", "As", "As", "As", "As", "In", "In", "In", "In", "Al", "As", "Al", "As", "Al", "As", "Al", "As", "As", "As", "As", "As", "In", "In", "In", "In", "Al", "As", "Al", "As", "Al", "As", "Al", "As", "As", "As", "As", "As", "In", "In", "In", "In", "Al", "As", "Al", "As", "Al", "As", "Al", "As", "As", "In", "As", "As", "As", "In", "In", "In", "As", "As", "Al", "Al", "Al", "As", "As", "Al", "In", "In", "In", "In", "As", "As", "As", "As", "As", "W", "W", "W", "W", "W", "W", "W", "W", "W", "W", "W", "W", "W", "W", "W", "W", "W", "W", "W", "W", "W", "W", "W", "W", "W", "W", "W", "W", "W", "W", "W", "W", "W", "W", "W", "W", "W", "W", "W", "W", "W", "W", "W", "W", "W", "W", "W", "W", "W", "W", "W", "W", "W", "W", "W", "W"], "cartesian_positions_angstrom": [[-4.013, 8.412, -18.223], [-1.025, 7.988, -18.222], [1.32, 2.95, -18.182], [6.102, 4.605, -18.223], [-2.825, 5.891, -18.217], [-0.439, 0.815, -18.196], [-1.633, 3.35, -18.189], [3.102, 5.037, -18.2], [-5.789, 6.302, -18.192], [4.898, 7.134, -18.202], [0.77, 10.089, -18.174], [-4.601, 3.765, -18.176], [0.142, 5.462, -18.165], [1.944, 7.561, -18.168], [-2.533, 8.168, -16.022], [2.838, 2.69, -15.972], [6.374, 6.94, -16.013], [-3.136, 3.56, -16.012], [0.458, 7.785, -15.981], [-7.267, 6.57, -15.978], [-1.312, 5.685, -15.99], [-0.724, 10.288, -15.979], [3.417, 7.343, -15.934], [4.595, 4.829, -16.04], [-4.286, 6.088, -15.984], [-0.176, 3.115, -15.917], [1.649, 5.224, -15.841], [2.242, 9.954, -15.801], [-4.053, 7.839, -13.983], [6.141, 5.174, -13.989], [3.368, 5.608, -13.925], [0.687, 11.033, -13.89], [-0.079, 4.97, -13.821], [-4.216, 4.497, -13.834], [-1.092, 8.026, -13.652], [1.347, 2.405, -13.604], [-2.013, 2.528, -13.623], [1.928, 8.216, -13.554], [-4.155, 6.129, -11.853], [4.097, 5.974, -11.476], [0.01, 11.776, -11.431], [0.079, 5.79, -11.316], [-1.937, 7.143, -11.352], [-6.312, 7.27, -11.321], [6.227, 7.255, -11.325], [2.046, 7.261, -11.172], [4.186, 4.538, -9.423], [-4.148, 4.722, -9.523], [-0.028, 10.452, -9.348], [0.017, 4.472, -9.267], [-2.061, 8.825, -9.346], [-2.163, 3.029, -9.305], [2.117, 2.953, -9.255], [2.137, 9.006, -9.238], [4.162, 5.887, -7.3], [-4.139, 5.871, -7.316], [-0.023, 11.825, -7.276], [0.014, 5.921, -7.263], [-2.077, 7.244, -7.263], [2.098, 7.262, -7.269], [6.21, 7.266, -7.272], [-6.218, 7.214, -7.237], [-4.156, 4.554, -5.194], [0.0, 10.455, -5.194], [0.0, 4.554, -5.194], [4.156, 4.554, -5.194], [2.078, 8.852, -5.194], [-2.078, 8.852, -5.194], [-2.078, 2.951, -5.194], [2.078, 2.951, -5.194], [-4.156, 5.901, -3.117], [2.078, 7.249, -3.117], [8.311, 5.901, -3.117], [-2.078, 7.249, -3.117], [0.0, 5.901, -3.117], [6.233, 7.249, -3.117], [4.156, 5.901, -3.117], [-6.233, 7.249, -3.117], [-4.156, 4.554, -1.039], [0.0, 10.455, -1.039], [0.0, 4.554, -1.039], [4.156, 4.554, -1.039], [2.078, 8.852, -1.039], [-2.078, 8.852, -1.039], [-2.078, 2.951, -1.039], [2.078, 2.951, -1.039], [-4.156, 5.901, 1.039], [2.078, 7.249, 1.039], [8.311, 5.901, 1.039], [-2.078, 7.249, 1.039], [0.0, 5.901, 1.039], [6.233, 7.249, 1.039], [4.156, 5.901, 1.039], [-6.233, 7.249, 1.039], [-4.156, 4.554, 3.117], [0.0, 10.455, 3.117], [0.0, 4.554, 3.117], [4.156, 4.554, 3.117], [2.078, 8.852, 3.117], [-2.078, 8.852, 3.117], [-2.078, 2.951, 3.117], [2.078, 2.951, 3.117], [-4.156, 5.901, 5.194], [2.078, 7.249, 5.194], [8.311, 5.901, 5.194], [-2.078, 7.249, 5.194], [0.0, 5.901, 5.194], [6.233, 7.249, 5.194], [4.156, 5.901, 5.194], [-6.233, 7.249, 5.194], [0.046, 4.513, 7.23], [-2.124, 3.101, 7.117], [-0.048, 10.429, 7.284], [4.192, 4.545, 7.33], [-4.176, 4.681, 7.356], [2.1, 8.938, 7.219], [2.121, 2.931, 7.282], [-2.088, 8.797, 7.296], [6.246, 7.439, 9.152], [2.082, 7.183, 9.162], [-0.118, 11.863, 9.302], [0.032, 5.839, 9.292], [4.244, 6.054, 9.328], [-6.298, 7.172, 9.316], [-2.017, 7.171, 9.37], [-4.181, 5.888, 9.628], [-1.912, 2.711, 11.479], [2.044, 8.086, 11.55], [-1.138, 8.34, 11.549], [1.271, 2.32, 11.565], [-4.437, 4.414, 11.703], [-0.438, 11.395, 11.813], [4.409, 5.99, 11.859], [0.097, 5.224, 11.838], [-4.103, 8.31, 11.969], [6.276, 6.633, 13.715], [-0.255, 2.942, 13.836], [-4.385, 5.9, 13.833], [0.398, 7.539, 13.851], [2.197, 9.677, 13.884], [4.505, 4.505, 13.897], [-7.374, 6.277, 13.895], [-3.218, 3.388, 13.89], [-1.442, 5.463, 13.89], [-0.824, 9.991, 13.905], [1.565, 4.993, 13.918], [3.358, 7.064, 13.932], [-2.587, 7.942, 13.963], [2.695, 2.466, 13.972], [7.778, 6.484, 16.068], [0.07, 5.219, 16.093], [-1.72, 3.105, 16.08], [-4.687, 3.537, 16.096], [4.831, 6.909, 16.096], [0.67, 9.852, 16.099], [-2.293, 10.28, 16.118], [-5.87, 6.074, 16.116], [1.854, 7.32, 16.111], [-2.915, 5.644, 16.127], [3.054, 4.783, 16.145], [1.234, 2.698, 16.139], [-1.108, 7.733, 16.14], [-4.089, 8.163, 16.161], [2.735, 2.476, 18.393], [-7.356, 6.273, 18.362], [-0.821, 10.07, 18.365], [-2.597, 7.962, 18.388], [-0.232, 2.905, 18.358], [6.308, 6.696, 18.362], [4.526, 4.589, 18.372], [-1.415, 5.424, 18.366], [-3.194, 3.316, 18.365], [3.344, 7.122, 18.366], [1.555, 5.015, 18.371], [-4.385, 5.847, 18.366], [2.143, 9.643, 18.363], [0.369, 7.532, 18.368], [1.257, 2.69, 20.623], [-0.526, 0.592, 20.619], [-2.303, 10.282, 20.629], [-4.084, 8.174, 20.626], [-1.703, 3.106, 20.621], [4.822, 6.903, 20.62], [3.037, 4.801, 20.621], [-2.886, 5.641, 20.616], [-4.672, 3.538, 20.603], [1.852, 7.333, 20.62], [0.072, 5.212, 20.624], [-5.868, 6.057, 20.614], [0.662, 9.861, 20.613], [-1.114, 7.752, 20.627]]}}, {"contact_face": "(100)", "contact_strains_percent": [4.9, -6.9], "area_angstrom2": 98.1, "formula": "Al28As54In25W81", "electron_barrier_eV": 0.42, "hole_barrier_eV": 0.94, "interface_energy_J_per_m2": 1.98, "rough_electron_barriers_at_the_semiconductors_upper_and_lower_faces_from_the_field_in_its_middle_eV": [0.57, 0.27], "k_mesh": [4, 2, 1], "largest_force_eV_per_angstrom": 0.103, "relaxation_settled": true, "thickest_mixed_layer_angstrom": 0.0, "contact_atoms": 81, "contact_atoms_over_3.6_angstrom_from_the_semiconductors": 41, "structure_from_the_learned_potential": {"lattice_angstrom": [[0.0, 5.901, 0.0], [-16.622, 0.0, 0.0], [-3.411, 1.561, 39.92]], "species": ["W", "W", "W", "W", "W", "W", "W", "W", "W", "W", "W", "W", "W", "W", "W", "W", "W", "W", "W", "W", "W", "W", "W", "W", "W", "W", "W", "W", "W", "W", "As", "As", "As", "As", "Al", "Al", "Al", "Al", "W", "As", "As", "As", "In", "As", "As", "In", "In", "In", "Al", "Al", "Al", "Al", "As", "As", "As", "As", "As", "As", "As", "As", "In", "In", "In", "In", "Al", "As", "Al", "As", "Al", "As", "Al", "As", "As", "As", "As", "As", "In", "In", "In", "In", "Al", "As", "Al", "As", "Al", "As", "Al", "As", "As", "As", "As", "As", "In", "In", "In", "In", "Al", "As", "Al", "As", "Al", "As", "Al", "As", "As", "As", "As", "As", "In", "In", "In", "In", "Al", "Al", "As", "As", "Al", "Al", "As", "As", "As", "In", "In", "As", "In", "As", "In", "As", "In", "Al", "Al", "Al", "Al", "As", "As", "As", "As", "As", "W", "W", "W", "W", "W", "W", "W", "W", "W", "W", "W", "W", "W", "W", "W", "W", "W", "W", "W", "W", "W", "W", "W", "W", "W", "W", "W", "W", "W", "W", "W", "W", "W", "W", "W", "W", "W", "W", "W", "W", "W", "W", "W", "W", "W", "W", "W", "W", "W", "W"], "cartesian_positions_angstrom": [[-8.742, 0.49, -16.491], [-12.074, 0.492, -16.49], [-8.741, 3.454, -16.49], [-12.074, 3.456, -16.489], [-2.096, 0.493, -16.442], [-2.096, 3.448, -16.442], [-5.423, 0.494, -16.456], [-15.392, 0.497, -16.456], [-5.421, 3.449, -16.454], [-15.393, 3.452, -16.454], [-10.407, 1.979, -14.946], [-10.406, 4.926, -14.92], [-13.724, 1.98, -14.898], [-7.092, 1.979, -14.896], [-0.422, 1.976, -14.846], [-3.767, 1.974, -14.842], [-3.77, 4.917, -14.846], [-0.417, 4.918, -14.847], [-7.107, 4.922, -14.856], [-13.704, 4.924, -14.856], [-2.091, 0.49, -13.28], [-8.813, 0.539, -13.294], [-12.002, 0.54, -13.293], [-2.093, 3.437, -13.243], [-5.482, 0.513, -13.273], [-15.333, 0.518, -13.272], [-5.464, 3.427, -13.245], [-15.353, 3.426, -13.243], [-8.814, 3.413, -13.267], [-12.002, 3.414, -13.268], [-3.738, 1.929, -11.823], [-0.454, 1.932, -11.808], [-13.725, 1.96, -11.799], [-7.083, 1.959, -11.799], [-7.221, 4.962, -11.762], [-13.59, 4.961, -11.764], [-3.796, 4.977, -11.69], [-0.377, 4.979, -11.688], [-10.411, 4.925, -11.747], [-10.404, 1.895, -11.721], [-12.4, 4.747, -9.449], [-8.371, 4.736, -9.438], [-2.058, 2.791, -9.431], [-0.004, 4.478, -9.262], [-4.132, 4.458, -9.264], [-6.334, 2.956, -9.33], [-14.439, 2.959, -9.327], [-10.39, 2.963, -9.254], [-4.14, 5.866, -7.271], [-0.014, 5.873, -7.265], [-12.481, 5.907, -7.266], [-8.292, 5.908, -7.263], [-6.224, 1.324, -7.289], [-14.549, 1.327, -7.288], [-2.078, 1.294, -7.292], [-10.387, 1.333, -7.253], [-12.467, 4.554, -5.194], [-8.311, 4.554, -5.194], [-4.156, 4.554, -5.194], [0.0, 4.554, -5.194], [-14.545, 2.951, -5.194], [-10.389, 2.951, -5.194], [-6.233, 2.951, -5.194], [-2.078, 2.951, -5.194], [-12.467, 0.0, -3.117], [-14.545, 1.348, -3.117], [-8.311, 0.0, -3.117], [-10.389, 1.348, -3.117], [-4.156, 0.0, -3.117], [-6.233, 1.348, -3.117], [0.0, 0.0, -3.117], [-2.078, 1.348, -3.117], [-12.467, 4.554, -1.039], [-8.311, 4.554, -1.039], [-4.156, 4.554, -1.039], [0.0, 4.554, -1.039], [-14.545, 2.951, -1.039], [-10.389, 2.951, -1.039], [-6.233, 2.951, -1.039], [-2.078, 2.951, -1.039], [-12.467, 0.0, 1.039], [-14.545, 1.348, 1.039], [-8.311, 0.0, 1.039], [-10.389, 1.348, 1.039], [-4.156, 0.0, 1.039], [-6.233, 1.348, 1.039], [0.0, 0.0, 1.039], [-2.078, 1.348, 1.039], [-12.467, 4.554, 3.117], [-8.311, 4.554, 3.117], [-4.156, 4.554, 3.117], [0.0, 4.554, 3.117], [-14.545, 2.951, 3.117], [-10.389, 2.951, 3.117], [-6.233, 2.951, 3.117], [-2.078, 2.951, 3.117], [-12.467, 0.0, 5.194], [-14.545, 1.348, 5.194], [-8.311, 0.0, 5.194], [-10.389, 1.348, 5.194], [-4.156, 0.0, 5.194], [-6.233, 1.348, 5.194], [0.0, 0.0, 5.194], [-2.078, 1.348, 5.194], [-8.313, 4.53, 7.234], [-12.485, 4.534, 7.256], [-4.121, 4.576, 7.296], [-0.022, 4.566, 7.304], [-6.205, 2.989, 7.236], [-10.406, 2.952, 7.251], [-14.569, 2.95, 7.276], [-2.076, 2.924, 7.306], [-8.319, 5.9, 9.272], [-12.466, 5.829, 9.35], [-6.25, 1.334, 9.279], [-10.413, 1.273, 9.276], [-4.175, 5.933, 9.378], [-16.623, 5.924, 9.39], [-14.523, 1.297, 9.351], [-2.086, 1.401, 9.478], [-8.298, 4.592, 11.313], [-6.209, 2.952, 11.291], [-10.299, 2.888, 11.292], [-12.415, 4.436, 11.384], [-14.601, 2.909, 11.383], [-16.527, 4.671, 11.506], [-2.116, 3.155, 11.484], [-4.293, 4.717, 11.518], [-8.847, 1.965, 13.587], [-8.704, 4.979, 13.823], [-12.193, 5.011, 13.827], [-5.502, 5.042, 13.896], [-15.51, 5.042, 13.893], [-5.593, 2.048, 13.889], [-15.434, 2.029, 13.92], [-2.198, 2.079, 14.005], [-12.116, 2.014, 14.08], [-2.2, 5.023, 14.238], [-13.852, 3.497, 15.446], [-10.489, 3.538, 15.461], [-3.878, 3.5, 15.468], [-3.86, 0.645, 15.466], [-0.509, 3.497, 15.459], [-13.851, 0.584, 15.464], [-0.537, 0.641, 15.461], [-7.126, 3.497, 15.48], [-7.134, 0.601, 15.482], [-10.493, 0.509, 15.484], [-8.831, 2.049, 17.03], [-12.155, 2.046, 17.038], [-8.818, 4.996, 17.057], [-12.14, 4.992, 17.046], [-15.48, 5.008, 17.04], [-5.516, 5.012, 17.06], [-2.196, 5.014, 17.064], [-15.478, 2.058, 17.075], [-2.193, 2.067, 17.089], [-5.511, 2.059, 17.111], [-0.526, 0.579, 18.651], [-0.525, 3.54, 18.65], [-13.813, 0.574, 18.641], [-13.814, 3.529, 18.642], [-3.852, 0.58, 18.668], [-10.489, 3.522, 18.652], [-3.853, 3.541, 18.669], [-10.488, 0.574, 18.655], [-7.175, 3.531, 18.673], [-7.174, 0.576, 18.674], [-8.831, 2.052, 20.252], [-5.51, 2.057, 20.272], [-2.188, 2.059, 20.256], [-15.484, 2.057, 20.237], [-12.151, 2.052, 20.236], [-8.83, 5.003, 20.254], [-5.509, 5.007, 20.266], [-2.188, 5.01, 20.257], [-15.484, 5.007, 20.234], [-12.153, 5.003, 20.232], [-10.488, 0.579, 21.858], [-7.168, 0.58, 21.879], [-3.848, 0.582, 21.877], [-0.528, 0.583, 21.856], [-13.819, 0.581, 21.828], [-10.488, 3.53, 21.851], [-7.169, 3.531, 21.88], [-3.847, 3.533, 21.878], [-0.526, 3.534, 21.848], [-13.818, 3.532, 21.832]]}, "structure_relaxed_in_r2scan": {"lattice_angstrom": [[0.0, 5.901, 0.0], [-16.622, 0.0, 0.0], [-3.419, 1.579, 39.872]], "species": ["W", "W", "W", "W", "W", "W", "W", "W", "W", "W", "W", "W", "W", "W", "W", "W", "W", "W", "W", "W", "W", "W", "W", "W", "W", "W", "W", "W", "W", "W", "As", "As", "As", "As", "Al", "Al", "Al", "Al", "W", "As", "As", "As", "In", "As", "As", "In", "In", "In", "Al", "Al", "Al", "Al", "As", "As", "As", "As", "As", "As", "As", "As", "In", "In", "In", "In", "Al", "As", "Al", "As", "Al", "As", "Al", "As", "As", "As", "As", "As", "In", "In", "In", "In", "Al", "As", "Al", "As", "Al", "As", "Al", "As", "As", "As", "As", "As", "In", "In", "In", "In", "Al", "As", "Al", "As", "Al", "As", "Al", "As", "As", "As", "As", "As", "In", "In", "In", "In", "Al", "Al", "As", "As", "Al", "Al", "As", "As", "As", "In", "In", "As", "In", "As", "In", "As", "In", "Al", "Al", "Al", "Al", "As", "As", "As", "As", "As", "W", "W", "W", "W", "W", "W", "W", "W", "W", "W", "W", "W", "W", "W", "W", "W", "W", "W", "W", "W", "W", "W", "W", "W", "W", "W", "W", "W", "W", "W", "W", "W", "W", "W", "W", "W", "W", "W", "W", "W", "W", "W", "W", "W", "W", "W", "W", "W", "W", "W"], "cartesian_positions_angstrom": [[-8.742, 0.463, -16.487], [-12.068, 0.466, -16.476], [-8.738, 3.422, -16.47], [-12.071, 3.424, -16.465], [-2.094, 0.475, -16.438], [-2.098, 3.422, -16.415], [-5.421, 0.471, -16.462], [-15.391, 0.474, -16.448], [-5.425, 3.422, -16.44], [-15.392, 3.426, -16.433], [-10.402, 1.943, -14.917], [-10.401, 4.887, -14.899], [-13.719, 1.949, -14.872], [-7.094, 1.945, -14.883], [-0.422, 1.945, -14.804], [-3.773, 1.944, -14.808], [-3.778, 4.895, -14.832], [-0.417, 4.895, -14.829], [-7.111, 4.894, -14.84], [-13.697, 4.896, -14.835], [-2.094, 0.471, -13.304], [-8.828, 0.496, -13.324], [-11.977, 0.502, -13.313], [-2.102, 3.44, -13.228], [-5.481, 0.494, -13.315], [-15.328, 0.498, -13.302], [-5.453, 3.412, -13.244], [-15.367, 3.418, -13.246], [-8.804, 3.364, -13.241], [-11.995, 3.37, -13.244], [-3.744, 1.915, -11.736], [-0.449, 1.916, -11.74], [-13.722, 1.968, -11.769], [-7.083, 1.964, -11.762], [-7.199, 4.943, -11.776], [-13.605, 4.941, -11.778], [-3.829, 4.96, -11.703], [-0.369, 4.96, -11.703], [-10.405, 4.893, -11.744], [-10.399, 1.865, -11.647], [-12.419, 4.736, -9.474], [-8.365, 4.734, -9.469], [-2.084, 2.841, -9.379], [-0.022, 4.51, -9.269], [-4.143, 4.512, -9.266], [-6.29, 2.96, -9.323], [-14.493, 2.961, -9.321], [-10.391, 2.978, -9.236], [-4.139, 5.884, -7.266], [-0.022, 5.883, -7.267], [-12.494, 5.909, -7.286], [-8.287, 5.909, -7.284], [-6.224, 1.334, -7.276], [-14.559, 1.333, -7.276], [-2.08, 1.31, -7.261], [-10.391, 1.33, -7.246], [-12.467, 4.554, -5.194], [-8.311, 4.554, -5.194], [-4.156, 4.554, -5.194], [0.0, 4.554, -5.194], [-14.545, 2.951, -5.194], [-10.389, 2.951, -5.194], [-6.233, 2.951, -5.194], [-2.078, 2.951, -5.194], [-12.467, 0.0, -3.117], [-14.545, 1.348, -3.117], [-8.311, 0.0, -3.117], [-10.389, 1.348, -3.117], [-4.156, 0.0, -3.117], [-6.233, 1.348, -3.117], [0.0, 0.0, -3.117], [-2.078, 1.348, -3.117], [-12.467, 4.554, -1.039], [-8.311, 4.554, -1.039], [-4.156, 4.554, -1.039], [0.0, 4.554, -1.039], [-14.545, 2.951, -1.039], [-10.389, 2.951, -1.039], [-6.233, 2.951, -1.039], [-2.078, 2.951, -1.039], [-12.467, 0.0, 1.039], [-14.545, 1.348, 1.039], [-8.311, 0.0, 1.039], [-10.389, 1.348, 1.039], [-4.156, 0.0, 1.039], [-6.233, 1.348, 1.039], [0.0, 0.0, 1.039], [-2.078, 1.348, 1.039], [-12.467, 4.554, 3.117], [-8.311, 4.554, 3.117], [-4.156, 4.554, 3.117], [0.0, 4.554, 3.117], [-14.545, 2.951, 3.117], [-10.389, 2.951, 3.117], [-6.233, 2.951, 3.117], [-2.078, 2.951, 3.117], [-12.467, 0.0, 5.194], [-14.545, 1.348, 5.194], [-8.311, 0.0, 5.194], [-10.389, 1.348, 5.194], [-4.156, 0.0, 5.194], [-6.233, 1.348, 5.194], [0.0, 0.0, 5.194], [-2.078, 1.348, 5.194], [-8.311, 4.534, 7.234], [-12.475, 4.543, 7.26], [-4.112, 4.576, 7.29], [-0.015, 4.563, 7.301], [-6.201, 3.0, 7.236], [-10.4, 2.954, 7.258], [-14.554, 2.956, 7.285], [-2.068, 2.916, 7.323], [-8.318, 5.901, 9.287], [-12.437, 5.836, 9.371], [-6.252, 1.334, 9.25], [-10.396, 1.289, 9.27], [-4.179, 5.935, 9.379], [-16.596, 5.92, 9.397], [-14.501, 1.292, 9.332], [-2.074, 1.384, 9.484], [-8.303, 4.648, 11.36], [-6.264, 2.96, 11.25], [-10.252, 2.875, 11.321], [-12.374, 4.458, 11.41], [-14.522, 2.901, 11.367], [-16.48, 4.645, 11.49], [-2.11, 3.205, 11.452], [-4.334, 4.689, 11.486], [-8.896, 1.944, 13.614], [-8.728, 4.985, 13.881], [-12.223, 5.009, 13.859], [-5.442, 5.027, 13.891], [-15.573, 5.036, 13.894], [-5.629, 2.059, 13.854], [-15.434, 2.034, 13.906], [-2.2, 2.097, 13.976], [-12.116, 1.971, 13.974], [-2.188, 5.037, 14.008], [-13.867, 3.51, 15.473], [-10.528, 3.523, 15.484], [-3.844, 3.508, 15.51], [-3.825, 0.661, 15.467], [-0.547, 3.508, 15.504], [-13.877, 0.566, 15.492], [-0.574, 0.647, 15.476], [-7.125, 3.513, 15.504], [-7.116, 0.588, 15.5], [-10.54, 0.516, 15.527], [-8.821, 2.043, 16.997], [-12.194, 2.039, 17.003], [-8.813, 4.99, 17.018], [-12.148, 4.985, 17.027], [-15.514, 5.004, 17.017], [-5.502, 5.01, 17.021], [-2.204, 5.012, 17.02], [-15.506, 2.054, 17.044], [-2.204, 2.063, 17.09], [-5.494, 2.058, 17.072], [-0.536, 0.58, 18.648], [-0.54, 3.536, 18.656], [-13.832, 0.571, 18.63], [-13.831, 3.522, 18.637], [-3.856, 0.579, 18.659], [-10.487, 3.512, 18.629], [-3.856, 3.538, 18.674], [-10.493, 0.571, 18.634], [-7.172, 3.524, 18.656], [-7.17, 0.576, 18.648], [-8.833, 2.047, 20.21], [-5.514, 2.053, 20.238], [-2.197, 2.056, 20.238], [-15.493, 2.052, 20.213], [-12.159, 2.046, 20.192], [-8.832, 4.998, 20.222], [-5.517, 5.004, 20.242], [-2.197, 5.007, 20.234], [-15.496, 5.002, 20.217], [-12.153, 4.996, 20.209], [-10.496, 0.572, 21.825], [-7.177, 0.576, 21.848], [-3.859, 0.578, 21.852], [-0.532, 0.577, 21.833], [-13.823, 0.57, 21.797], [-10.489, 3.523, 21.824], [-7.176, 3.526, 21.867], [-3.858, 3.529, 21.874], [-0.539, 3.528, 21.84], [-13.823, 3.523, 21.82]]}}], "notes_on_the_results": {"notes": ["the search could add or remove atoms at the chemical potentials given, as if from a reservoir, and the interface energy includes what that gained; had the two crystals been their only source, with pure elements left over or the alloy's proportions shifted, the same cells would give 2.07 J/m², or less if those elements reacted in turn"]}, "run_times": ["structure search with the learned potential PET-MAD, 5 runs (146 to 206 atoms): 495 to 1,046 s each on 16 vCPUs (AMD EPYC, Intel Xeon).", "r²SCAN relaxation in our DFT code, 3 runs (188 to 206 atoms): 386 to 657 s each on 60 vCPUs (AMD EPYC, Intel Xeon).", "r²SCAN single point in our DFT code (206 atoms): 926 s on 60 vCPUs (Intel Xeon).", "r²SCAN relaxation in our DFT code (183 atoms): 990 s on 16 vCPUs (Intel Xeon).", "r²SCAN single point in our DFT code, 3 runs (183 to 191 atoms): 237 to 484 s each on 60 vCPUs (Intel Xeon)."]}